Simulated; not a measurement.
{"formula": "LaPdSn5", "space_group": "P4/mmm", "property": "Bader charges", "method": {"name": "r²SCAN, with Bader's analysis of the density", "program": "our DFT code", "known_error": "In our tests on over 100 crystals, our DFT code's and VASP's mean charges of an element differed by 0.01 e in the median, and by about 0.3 e at most, in perchlorates, where our DFT code's match a calculation with all the electrons."}, "notes": ["Sites are numbered by element in the order of the structure's list, and are given only where an element's atoms differ by 0.05 e or more.", "A Bader charge is not an oxidation state: in a salt it's usually smaller, and in an alloy it also counts how the atoms share the space.", "Our own script averages the atoms' charges, and gives any maximum of the density on a bond between two like atoms of a non-metal or metalloid to those atoms.", "Electrons between the atoms, as in an electride, count as an atom's unless the density has a maximum there.", "The values leave out spin–orbit coupling.", "The remaining notes are on the crystal's structure and ground state.", "r²SCAN puts grey tin, the reference for Sn, about 0.1 eV per atom too far below white tin, the metal (against the real difference in Mehl et al., arXiv:2010.07168). So a metal's formation energy can be about 0.1 eV too high for each Sn atom, as our fit to measured intermetallics also finds, with a wide scatter. That changes its energy above the hull only where elemental Sn is a competing phase."], "values": {"mean_charges_e": {"La": 1.37, "Pd": -0.67, "Sn": -0.14}, "charges_of_unlike_sites_e": {"Sn1": -0.4, "Sn2": -0.07}, "mean_basin_volumes_Å3": {"La": 22.8, "Pd": 20.3, "Sn": 27.4}}, "structure": {"cell": {"a": 4.777, "c": 7.888}, "sites": [["La", "1a", 0, 0, 0], ["Pd", "1b", 0, 0, 0.5], ["Sn", "1c", 0.5, 0.5, 0], ["Sn", "4i", 0, 0.5, 0.3057]], "relaxed_in": "r²SCAN", "starting_structure": "a calculated one from the Alexandria database"}, "ground_state": {"method": "r²SCAN", "program": "our DFT code", "energy_above_hull_meV_per_atom": 115, "magnetic_order": "none"}, "run_times": {"this_property": ["Our DFT code, r²SCAN single point with Bader charges (7 atoms, 512 k-points): 18 s on 4 vCPUs (AMD EPYC)."]}}